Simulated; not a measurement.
{"formula": "SiC", "space_group": "P6_3mc", "property": "point defect", "of": {"defect": "Zn on C's site", "site": ["C", "2b", "1/3", "2/3", 0.4381]}, "method": {"name": "DD-RSH-CAM supercell at one k-point, with the atoms relaxed from where r²SCAN left them after a search in PBEsol, and corrected for its size, with r²SCAN's changes of energy in a larger supercell of 184 atoms", "program": "VASP 6.6.1, with our DFT code for the band gap and the permittivities, and pydefect 0.10.1 for the correction", "known_error": "This sort of defect wasn't checked systematically, but donors' levels deeper than 0.1 eV were 0.4 eV from measured ones on average, and anion vacancies' 0.2 eV; those tests had no larger supercell and no relaxation in the hybrid. This method failed a later check on impurities of many sorts, though it would have passed without the cases in Ge. It missed 6 of 24 measured levels, and we allowed at most a fifth. With each missed one put at a band edge, it was off by 19% of the gap on average, and a guess of mid-gap by 28%. That leaves out 82 more, which it hadn't settled or hadn't been run for. Of the 17 in hosts other than Ge it missed 3, and was off by 14%, against that guess's 25%."}, "notes": ["No charge more positive than +4 was calculated, though it may reach one, so a level may be missing. Each charge's spin was chosen at a k-point that splits degenerate levels, and in PBEsol unless another came close there, so a higher one may be the true one. Only the nearest neighbours are listed, so longer bonds may be left out. An element's sites are numbered in the order in which the structure lists them.", "The remaining notes are on the crystal's structure and ground state.", "A crystal with this formula and space group has been made, but this one began from another, predicted structure, and needn't have the same arrangement of atoms.", "The gap in r²SCAN is typically 20 to 30% too narrow, by our tests."], "caution": "Some of these results are doubtful; see the notes after them.", "structure": {"cell": {"a": 3.078, "c": 10.076}, "sites": [["Si", "2a", 0, 0, 0], ["Si", "2b", "1/3", "2/3", 0.2501], ["C", "2a", 0, 0, 0.1874], ["C", "2b", "1/3", "2/3", 0.4381]], "relaxed_in": "r²SCAN", "starting_structure": "a calculated one from the Alexandria database"}, "values": {"host_band_gap_eV": 3.36, "stable_charges": [4, 3, 2, 1, 0, -1, -2], "further_charges_may_be_stable": true, "transition_levels": [{"charges": "+4/+3", "above_valence_band_eV": 0.48, "below_conduction_band_eV": 2.88}, {"charges": "+3/+2", "above_valence_band_eV": 0.78, "below_conduction_band_eV": 2.58}, {"charges": "+2/+1", "above_valence_band_eV": 1.09, "below_conduction_band_eV": 2.27}, {"charges": "+1/0", "above_valence_band_eV": 1.88, "below_conduction_band_eV": 1.48}, {"charges": "0/-1", "above_valence_band_eV": 2.5, "below_conduction_band_eV": 0.86}, {"charges": "-1/-2", "above_valence_band_eV": 2.97, "below_conduction_band_eV": 0.39}], "capture_of_a_carrier": {"charge_before": 0, "captures": "hole", "zero_phonon_line_eV": 1.88, "relaxation_energy_eV": 0.31, "mean_phonon_energy_meV": 81, "huang_rhys_factor": 3.9, "classical_barrier_to_nonradiative_capture_eV": 1.95, "emission_peak_if_radiative_eV": 1.56, "emission_width_at_300_K_eV": 0.39}}, "ground_state": {"method": "r²SCAN", "program": "our DFT code", "energy_above_hull_meV_per_atom": 0, "magnetic_order": "none"}, "notes_on_the_results": {"notes": ["Charges from +4 to −2 were calculated, in a supercell of 96 atoms whose images lie 10.1 Å apart. There, at one mean-value k-point, away from Γ, VASP relaxed 66 defect structures with PBEsol, and then, with r²SCAN, the best at each charge that the defect held. A relaxation stops, often at its first step in the second functional, once it is predicted to gain under 4 meV more in the first or 8 meV in the second, and that gain is counted. One that runs out of steps may have up to 50 meV left. The size correction (after Kumagai and Oba) uses a static permittivity of 9.8 to 10.4 by axis. Each of two sites of C had its own search through the charges. The numbers here are for the site C2, on which the defect costs least in r²SCAN, to within 0.05 eV, at a charge of 0.", "VASP then relaxed the perfect cell and seven of the defect's structures in DD-RSH-CAM, on the same lattice. The perfect cell's atoms hardly moved. The valence-band top is the perfect cell's highest level, moved by r²SCAN's step from its k-point to the true top, and the gap of 3.4 eV is DD-RSH-CAM's by our DFT code. DD-RSH-CAM's share of exact exchange falls from 100% at short range to 15% at long range, which is the inverse of the crystal's electronic permittivity, and is half way between at 0.3 Å.", "With r²SCAN, VASP also relaxed the states that are stable or nearly so in a larger supercell, of 184 atoms whose images lie 13.0 Å apart, and corrected them likewise. That changed their energies by −0.19 eV at +4, −0.17 eV at +3, −0.03 eV at +2, −0.05 eV at +1, −0.03 eV at 0, +0.04 eV at −1 and −0.05 eV at −2. DD-RSH-CAM wasn't run in that cell, and its energies at those charges are given the same changes. A still larger cell might move a level by up to as much again, either way.", "As the Fermi level rises through the gap, the defect's charge goes from +4 to +3, then +2, then +1, then 0, then −1, then −2. (+4/+3) lies 0.48 eV above the valence-band top and 2.88 eV below the conduction-band bottom. (+3/+2) lies 0.78 eV above the valence-band top and 2.58 eV below the conduction-band bottom. (+2/+1) lies 1.09 eV above the valence-band top and 2.27 eV below the conduction-band bottom. (+1/0) lies 1.88 eV above the valence-band top and 1.48 eV below the conduction-band bottom. (0/−1) lies 2.50 eV above the valence-band top and 0.86 eV below the conduction-band bottom. (−1/−2) lies 2.97 eV above the valence-band top and 0.39 eV below the conduction-band bottom.", "Counting from the valence-band top, the study from r²SCAN's energies, in HSE06's gap of 3.1 eV, has (+4/+3) at 0.26 eV; (+3/+2) at 0.64 eV; (+2/+1) at 1.00 eV; (+1/0) at 1.73 eV; (0/−1) at 2.38 eV; (−1/−2) at 2.88 eV. That puts (+4/+3) 2.88 eV, (+3/+2) 2.51 eV, (+2/+1) 2.14 eV, (+1/0) 1.41 eV, (0/−1) 0.76 eV and (−1/−2) 0.26 eV below HSE06's conduction-band bottom.", "At a charge of −2, it has 4 Si at 2.11 to 2.14 Å, where C had 4 Si at 1.89 Å. At a charge of −1, with one unpaired electron and 65% of the atoms' spin on one Zn and two Si, it has 4 Si at 2.13 to 2.16 Å, where C had 4 Si at 1.89 Å. At a charge of 0, with two unpaired electrons and 43% of the atoms' spin on one Zn and one Si, it has 4 Si at 2.15 to 2.21 Å, where C had 4 Si at 1.89 Å. At a charge of +1, with three unpaired electrons and 30% of the atoms' spin on one Zn, it has 4 Si at 2.23 Å, where C had 4 Si at 1.89 Å. At a charge of +2, with two unpaired electrons and 56% of the atoms' spin on one Zn and two Si, it has 4 Si at 2.23 to 2.32 Å, where C had 4 Si at 1.89 Å.", "The defect's own relaxation in DD-RSH-CAM gained 0.02 eV at +4, 0.03 eV at +3, 0.04 eV at +2, 0.01 eV at +1, 0.04 eV at 0, 0.04 eV at −1 and 0.05 eV at −2.", "At a charge of 0 the defect can capture a hole from the valence-band top, which frees 1.88 eV. The atoms then move, by 0.9 amu^½ Å in mass-weighted distance, and give 0.31 eV to phonons, so the emission peaks at 1.56 eV. Of that relaxation, 0.10 eV is the correction for the cell's size, mostly for the ions' polarisation beyond it. The motion and its forces are only those within the cell. By the forces that set off that motion, the phonons' mean energy is 81 meV, and so the Huang–Rhys factor is 3.9. That makes the band 0.38 eV wide at half its height in the cold, and 0.39 eV at 300 K. The two states' parabolas cross 1.9 eV up, which is the classical barrier to capture without light. Any error in DD-RSH-CAM's gap passes into these energies. Stiff modes rule the phonons' mean energy, so the Huang–Rhys factor is a lower bound. This hybrid's light wasn't checked against measurement.", "The levels on the other site are only for information, and are from r²SCAN's energies in the first supercell, counted from HSE06's valence-band top. On C1 it costs 0.06 eV less in mid-gap, and has (+4/+3) at 0.35 eV; (+3/+2) at 0.78 eV; (+2/+1) at 1.01 eV; (+1/0) at 1.79 eV; (0/−1) at 2.32 eV; (−1/−2) at 2.91 eV.", "In r²SCAN another spin lay about as low at a charge of +2, +1 and 0. The hybrid wasn't run with that spin, so such a charge may be more stable than it seems here.", "The functionals r²SCAN, HSE06 and DD-RSH-CAM agree that this defect can turn positive (a donor level) or negative (an acceptor level), and that it is stable at a charge of +4, +3, +2, +1, 0, −1 and −2. A level counts here however deep it is, and needn't dope the crystal. Further charges may be stable in each. Of the levels that can be compared, (+4/+3) differs most: r²SCAN, HSE06 and DD-RSH-CAM put it 8%, 11% and 14% of the way up their gaps, and differ by 6% of the gap. These results aren't independent: each hybrid starts from r²SCAN's structures and spins and tries no other charge, and r²SCAN takes HSE06's band edges.", "Across a series of dopants on C's site in this crystal, r²SCAN, HSE06 and DD-RSH-CAM mostly agree on the trend of the levels that all three give as values. Among 26 dopants, 612 pairs of those levels have the same charges and lie at least 5% of the gap apart in some functional, and all three put 551 of these pairs in the same order. That leaves out any level that one of them doesn't settle, on which they may agree less. On whether a dopant can turn positive, negative, both or neither anywhere in the gap, they agree for 20 of the 24 whose stable charges all three give."]}, "run_times": {"this_property": ["Our DFT code, r²SCAN DFPT permittivity and Born charges with their ground state (8 atoms, 192 k-points, further k-points of its own for the field's response): 10 s on 4 vCPUs (AMD EPYC).", "Our DFT code, RPA@r²SCAN dielectric matrix at one q-point with its ground state (8 atoms, 9 k-points, 742 empty bands, 150 eV screening cutoff): 9 s on 4 vCPUs (AMD EPYC).", "Our DFT code, DD-RSH-CAM single point (8 atoms, 192 k-points): 10 s on 16 vCPUs (AMD EPYC).", "Our DFT code, DD-RSH-CAM's screened stand-in single point with band energies (8 atoms, 192 k-points, bands at 2 k-points): 21 s on 16 vCPUs (AMD EPYC).", "Our DFT code, r²SCAN single point (8 atoms, 192 k-points): 10 s on 4 vCPUs (Intel Xeon).", "Our DFT code, HSE06 single point with band energies (8 atoms, 192 k-points, bands at 2 k-points): 10 s on 16 vCPUs (Intel Xeon).", "Our DFT code, r²SCAN single point with band energies (8 atoms, 300 k-points, bands at 4 k-points): 7 s on 4 vCPUs (Intel Xeon).", "Our DFT code, r²SCAN DFPT Γ-point phonons, permittivity and Born charges with their ground state (8 atoms, 192 k-points, further k-points of its own for the field's response): 13 s on 16 vCPUs (Intel Xeon).", "pydefect, finite-size charge corrections, 82 runs: 2 to 4 s each on 4 vCPUs, summing to 3.6 min.", "Its runs, timed or not, include those on the perfect crystal, and the semilocal search for the defect's structures."]}}